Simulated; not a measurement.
{"formula": "Ca2InNbO6", "space_group": "P2_1/c", "property": "quasiparticle band gap", "method": {"name": "G₀W₀ from r²SCAN, without phonons or spin–orbit coupling, but for the values that name the coupling", "program": "dft", "known_error": "In our tests on 47 oxides of early transition metals, G₀W₀ from r²SCAN was nearly always too wide: by 0.3 eV on average against ten band gaps, and by 1.2 against 37 edges of absorption. With Ti, V or Cr that is probably partly because our basis is incomplete."}, "notes": ["For the gap with spin–orbit coupling, each band edge is moved as the coupling moves it in r²SCAN.", "Excitons absorb light below this gap: by some tens of meV in a covalent semiconductor, by up to several tenths of an eV in an oxide, and by 1 to 4 eV where molecular ions or separate groups, such as NO₂⁻ or VO₄³⁻, hold them.", "The DFT code gives the quasiparticle levels, and our own scripts extrapolate them in plane waves and k-points and interpolate them onto a denser mesh of k-points.", "Coordinates of k are in the reciprocal axes of the conventional cell."], "structure": {"cell": {"a": 5.512, "b": 5.722, "c": 9.634, "beta": 124.74}, "sites": [["Ca", "4e", 0.2327, 0.0552, 0.7473], ["In", "2a", 0, 0, 0], ["Nb", "2d", 0.5, 0, 0.5], ["O", "4e", 0.1564, 0.1897, 0.4486], ["O", "4e", 0.2547, 0.7123, 0.4403], ["O", "4e", 0.3669, 0.0407, 0.2609]], "relaxed_in": "r²SCAN", "starting_structure": "a calculated one from the Open Quantum Materials Database"}, "values": {"band_gap_eV": 5.53, "gap_type": "indirect", "valence_top_at": "near k = (0.28, 0.28, −0.39)", "conduction_bottom_at": "Γ", "least_direct_gap_eV": 5.71, "least_direct_gap_at": "Γ", "numerical_error_eV": 0.07, "quasiparticle_weight_at_valence_top": 0.76, "quasiparticle_weight_at_conduction_bottom": 0.8, "gap_between_the_same_states_in_r²SCAN_eV": 4.04, "gap_between_the_same_states_with_bare_exchange_eV": 14.3, "band_gap_with_spin_orbit_eV": 5.53, "least_direct_gap_with_spin_orbit_eV": 5.71}, "ground_state": {"method": "r²SCAN", "program": "dft", "energy_above_hull_meV_per_atom": 0, "band_gap_eV": 4.04, "magnetic_order": "none"}, "notes_on_the_results": {"notes": ["On 32 k-points, with the screening and the empty bands cut off at 100 eV, G₀W₀'s gap is an unconverged 5.31 eV. Extrapolating the mesh, from 8 and 32 points, changes that by 0.00 eV. Extrapolating the basis, by runs with harder PAW files and cutoffs of up to 260 eV on a coarser mesh, and by a remainder that is fitted to higher cutoffs in small cells, changes it by +0.23 eV. An edge lies between the mesh's points, where the correction is interpolated. The numerical error is about ±0.07 eV, mostly from the basis.", "Spin–orbit coupling changes r²SCAN's gap by under 0.02 eV."]}, "run_times": {"this_property": ["G₀W₀@r²SCAN quasiparticle energies with their ground state, 4 runs (20 atoms): from 15 s (2 k-points, 649 bands, 100 eV screening cutoff) to 74 s (2 k-points, 1,292 bands, 165 eV screening cutoff) on 4 vCPUs (Intel Xeon), summing to 2.8 min.", "G₀W₀@r²SCAN quasiparticle energies with their ground state, 2 runs (20 atoms): 40 s (32 k-points, 649 bands, 100 eV screening cutoff) and 60 s (2 k-points, 2,467 bands, 260 eV screening cutoff) on 16 vCPUs.", "r²SCAN single point with band energies, 2 runs (20 atoms, 36 k-points): 14 s (bands at 2 k-points) and 15 s (bands at 8 k-points) on 4 vCPUs (Intel Xeon).", "r²SCAN+SOC single point with band energies (20 atoms, 36 k-points, with a search for the band edges over many further k-points): 12 s on 16 vCPUs (AMD EPYC).", "Together these used 43 vCPU-minutes."]}}